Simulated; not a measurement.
{"formula": "Cs4PaU3S12", "space_group": "Im-3m", "property": "electric field gradients and quadrupole couplings", "method": {"name": "r²SCAN+rVV10", "program": "dft", "known_error": "In our tests on 74 crystals, none a known magnet or with a U, 83 quadrupole couplings lay typically 10% from the measured ones, but small ones can be far off, and in four salts with nearly degenerate d orbitals Fe's Mössbauer splittings were mostly 1.6 to 3 times too large."}, "notes": ["The gradients are for atoms at rest. Vzz is the tensor's principal value of largest size. A coupling is the size of eQVzz/h, for the isotope's tabulated quadrupole moment Q (Stone, IAEA, INDC(NDS)-0833, 2021). A site's number counts its element's sites in the structure's order.", "Spin–orbit coupling is left out, which can move the gradients at and beside Pa and U. In our tests it moved some heavy elements' by next to nothing, and Bi's in Bi₂Se₃ by over half.", "The gradients are those of the magnetic state, whose order, uneven filling of the orbitals or slight distortion can give a site a gradient or an asymmetry that the structure's symmetry forbids. Where it makes a site's atoms differ, the largest is given. An NQR line leaves out the hyperfine field of that order, which would split it.", "The remaining notes are on the crystal's structure and ground state.", "Few compounds of Pa have been made, so a missing competing phase is likelier than usual.", "A partly filled 5f shell has several states in r²SCAN, and a calculation can end in one that is up to 0.1 eV per atom above the lowest, with another gap and another ranking of the magnetic orders.", "The ground state's moments on uranium are the spins alone, without the orbital moments that spin–orbit coupling brings. The real moments on uranium, and their order, may be quite different, or they may vanish.", "r²SCAN puts the filled 5f levels of uranium too high and the empty ones too low, so the real gap may be much wider than r²SCAN's.", "With spin–orbit coupling a gap in r²SCAN+rVV10 is usually too narrow, so it needn't be nearer the real one than the gap without.", "r²SCAN+rVV10 can choose the wrong magnetic order, or give one to a crystal that really has none."], "caution": "The crystal's structure or ground state is in some doubt; see the notes after the results.", "values": {"sites": {"Cs": {"Vzz_1e21_V_per_m2": 0.33, "asymmetry": 0.0, "isotope": "133Cs", "quadrupole_coupling_size_MHz": 0.028, "highest_NQR_line_MHz": 0.006}, "Pa": {"Vzz_1e21_V_per_m2": 0.0}, "U": {"Vzz_1e21_V_per_m2": null}, "S1": {"Vzz_1e21_V_per_m2": 0.83, "asymmetry": 0.0, "Vzz_axis": "along ⟨100⟩ (towards a neighbouring U)", "isotope": "33S", "quadrupole_coupling_size_MHz": 1.39, "highest_NQR_line_MHz": 0.697}, "S2": {"Vzz_1e21_V_per_m2": 0.052, "asymmetry": 0.0, "Vzz_axis": "along ⟨100⟩ (along its bonds to Pa and U)", "isotope": "33S", "quadrupole_coupling_size_MHz": 0.088, "highest_NQR_line_MHz": 0.044}}}, "structure": {"cell": {"a": 10.465}, "sites": [["Cs", "8c", 0.25, 0.25, 0.25], ["Pa", "2a", 0, 0, 0], ["U", "6b", 0, 0.5, 0.5], ["S", "12d", 0.25, 0, 0.5], ["S", "12e", 0.251, 0, 0]], "relaxed_in": "r²SCAN+rVV10", "starting_structure": "a calculated one from the Alexandria database"}, "ground_state": {"method": "r²SCAN+rVV10", "program": "dft", "energy_above_hull_meV_per_atom": 0, "magnetic_order": "antiferromagnetic", "kind_of_order_is_decided_in_this_method": false}, "notes_on_the_results": {"notes": ["In 10²¹ V/m², Vzz comes out as −3.36 (asymmetry 0.00) at U. That isn't given as a value, since the f shell may be partly filled, and this calculation can't be relied on for which of its orbitals are filled.", "By Löwdin's projections, S1's p orbital along the axis of Vzz holds 1.41 electrons, and the two across it 1.52 each on average; S2's p orbital along the axis of Vzz holds 1.42 electrons, and the two across it 1.52 each on average. These counts move charge from anions to cations, so they compare only between sites with like neighbours, and to about 0.03 electron. In our tests an imbalance of under 0.2 electron followed the gradient poorly.", "The remaining notes are on the crystal's structure and ground state.", "The ground state's band edges weren't searched for again with spin–orbit coupling, so its gap with that may be too wide.", "Its orders lie further apart than couplings of spins could put them, mostly by their fillings of the 5f orbitals, so the order is in doubt."]}, "run_times": {"this_property": ["r²SCAN+rVV10 single point with electric field gradients (40 atoms, 32 k-points, spin-polarised): 67 s on 16 vCPUs (Intel Xeon).", "r²SCAN+rVV10 single point (40 atoms, 32 k-points, spin-polarised): 53 s on 16 vCPUs (AMD EPYC).", "Together these used 32 vCPU-minutes."]}}